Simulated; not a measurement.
{"formula": "FeTiO3", "space_group": "R-3", "property": "the elastic constants, and the bulk, shear and Young's moduli", "method": {"name": "small strains, starting from the crystal as relaxed in LAK", "program": "VASP 6.6.1", "run_in": "LAK", "as_run": ["VASP strained the relaxed crystal, in LAK."], "in_general": "The cell is strained slightly along each independent direction, its atoms are relaxed, and the elastic constants are read from the stresses, in the ground state's own method and magnetic order. The moduli are Hill's means for a dense polycrystal at 0 K. They say how a perfect crystal gives at first, and nothing of when it yields or breaks. Our DFT code, VASP or ABINIT gives the forces and stresses, and our own scripts fit the constants to them. Outside our DFT code they also relax the atoms, and they correct VASP's stress for its cutoff."}, "notes": ["VASP strained the relaxed crystal, in LAK."], "structure": {"cell": {"a": 5.134, "c": 13.846}, "sites": [["Fe", "6c", 0, 0, 0.1482], ["Ti", "6c", 0, 0, 0.3505], ["O", "18f", 0.0136, 0.3637, 0.9199]], "relaxed_in": "LAK", "starting_structure": "a measured one from the Crystallography Open Database"}, "values": {"bulk_modulus_in_GPa": 196, "shear_modulus_in_GPa": 75, "Young's_modulus_in_GPa": 199}, "notes_on_the_results": {"notes": ["Elastic constants in GPa (atoms relaxed under strains of about 1%, x along a and y in the plane of a and b): C₁₁ = 345, C₁₂ = 151, C₁₃ = 133, C₃₃ = 260, C₄₄ = 57.1, C₁₄ = 11.0, C₁₅ = 0.8.", "A polycrystal, by Hill's mean: bulk modulus 196 GPa, shear modulus 74.8 GPa, Young's modulus 199 GPa, Poisson's ratio 0.33."]}, "run_times": {"this_calculation": ["The learned potential PET-OMat, finite-difference Hessian to precondition DFT's relaxation, 5 runs (10 atoms): 8 to 9 s each on 4 vCPUs (Intel Xeon), summing to 43 s.", "VASP, LAK relaxation in a fixed cell for the elastic constants, 5 runs (10 atoms, 11×11×11 k-mesh, spin-polarised): from 23 min (3 steps) to 2.6 h (4 steps) on 32 vCPUs, summing to 9.2 h.", "Together these used 294 vCPU-hours."]}}